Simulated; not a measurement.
{"formula": "Rb3CdB5O10", "space_group": "P2_1/c", "property": "band gap", "method": {"name": "HSE06, without phonons or spin–orbit coupling, but for the values that name the coupling", "program": "dft", "known_error": "In our tests on crystals other than halides to which it gave 4 to 6 eV, HSE06 missed 14 measured band gaps by 0.4 eV on average, nearly always too narrow, and 28 edges of absorption by as much, either way."}, "notes": ["HSE06's band edges were sought on its k-mesh, at points where the ground state's bands lie at or near their edges, and where its own levels pointed to a narrower gap. So a place that symmetry doesn't fix is usually taken from those bands, and is only rough.", "Coordinates of k are in the reciprocal axes of the conventional cell."], "structure": {"cell": {"a": 7.958, "b": 20.168, "c": 8.374, "beta": 121.59}, "sites": [["Rb", "4e", 0.1649, 0.079, 0.0111], ["Rb", "4e", 0.185, 0.0634, 0.4716], ["Rb", "4e", 0.2183, 0.7456, 0.202], ["Cd", "4e", 0.3335, 0.6068, 0.0076], ["B", "4e", 0.1101, 0.1904, 0.7121], ["B", "4e", 0.3173, 0.5801, 0.3575], ["B", "4e", 0.3204, 0.5772, 0.6535], ["B", "4e", 0.35, 0.2183, 0.3303], ["B", "4e", 0.4725, 0.1627, 0.8854], ["O", "4e", 0.0762, 0.671, 0.8655], ["O", "4e", 0.1534, 0.2413, 0.2331], ["O", "4e", 0.2511, 0.553, 0.471], ["O", "4e", 0.2518, 0.5541, 0.1875], ["O", "4e", 0.2707, 0.5449, 0.7633], ["O", "4e", 0.2626, 0.1457, 0.7753], ["O", "4e", 0.3805, 0.1528, 0.3474], ["O", "4e", 0.4305, 0.6345, 0.7088], ["O", "4e", 0.4424, 0.6337, 0.4257], ["O", "4e", 0.5005, 0.7351, 0.5982]], "relaxed_in": "r²SCAN", "starting_structure": "a calculated one from the Materials Project"}, "values": {"band_gap_eV": 5.5, "gap_type": "indirect", "valence_top_at": "near k = (0.19, 0, −0.38)", "conduction_bottom_at": "Γ", "least_direct_gap_eV": 5.55, "least_direct_gap_at": "Γ", "band_gap_with_spin_orbit_eV": 5.49}, "ground_state": {"method": "r²SCAN", "program": "dft", "energy_above_hull_meV_per_atom": 0, "band_gap_eV": 4.34, "magnetic_order": "none"}, "notes_on_the_results": {"notes": ["At their nearest, the two edges' k-points lie 0.28 Å⁻¹ apart.", "The gap with spin–orbit coupling is HSE06's, less the 0.01 eV that the coupling takes from the gap in r²SCAN on this structure."]}, "run_times": {"this_property": ["HSE06 single point with band energies (76 atoms, 6 k-points, bands at 7 k-points): 1.7 min on 32 vCPUs (Intel Xeon).", "r²SCAN+SOC single point with band energies (76 atoms, 10 k-points, with a search for the band edges over many further k-points): 93 s on 16 vCPUs (Intel Xeon).", "Together these used 79 vCPU-minutes.", "Of these, the runs added for a study of the band edges with spin–orbit coupling (methods run: r²SCAN+SOC) used 25 vCPU-minutes.", "A calculation may also rest on runs that weren't added for it."]}}